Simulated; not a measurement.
{"formula": "Bi2Ge2S5", "space_group": "P-3m1", "property": "effective masses", "method": {"name": "r²SCAN+rVV10 without spin–orbit coupling or phonons, as the bare bands' conductivity masses, averaged over each edge's carriers at 300 K", "program": "The DFT code and BoltzTraP2 26.3.1", "known_error": "Without spin–orbit coupling, masses in compounds of Tl, Pb, Bi, Po or At can be far off, and in our tests on two lead chalcogenides were about four times the measured ones or more."}, "notes": ["A carrier's mass is the harmonic mean over directions.", "The distance to the next band is the least at one k-point, among the states within 0.1 eV of the edge.", "Spin–orbit coupling on its heavy atoms can change the masses markedly.", "Coordinates of k are in the reciprocal axes of the conventional cell.", "The remaining notes are on the crystal's structure and ground state.", "The ground state's two gaps alone don't show whether spin–orbit coupling has inverted the bands.", "Without spin–orbit coupling, the gap in r²SCAN+rVV10 of a compound of Pb, Bi or Po can be far wider than the real one, as it is in PbTe and Bi₂Te₃.", "With spin–orbit coupling a gap in r²SCAN+rVV10 is usually too narrow, unless the bands are inverted, so it needn't be nearer the real one than the gap without."], "caution": "Some of these results are doubtful; see the notes after them.", "values": {"electron_mass_mₑ": 0.27, "electron_masses_by_direction_mₑ": {"in the ab plane": 0.18, "along c": 8.6}, "electron_density_of_states_mass_mₑ": 0.44, "effective_density_of_conduction_states_at_300_K_per_cm3": 7.2e+18, "conduction_bottom_at": "Γ", "distance_to_the_next_conduction_band_eV": 0.58, "hole_mass_mₑ": 0.49, "hole_masses_by_direction_mₑ": {"in the ab plane": 0.61, "along c": 0.35}, "hole_density_of_states_mass_mₑ": 1.6, "effective_density_of_valence_states_at_300_K_per_cm3": 4.9e+19, "valence_top_at": "near k = (0, 0.38, 0.39)", "distance_to_the_next_valence_band_eV": 0.51}, "structure": {"cell": {"a": 3.925, "c": 15.658}, "sites": [["Bi", "2c", 0, 0, 0.3153], ["Ge", "2d", "1/3", "2/3", 0.0971], ["S", "1a", 0, 0, 0], ["S", "2d", "1/3", "2/3", 0.4099], ["S", "2d", "1/3", "2/3", 0.8075]], "relaxed_in": "r²SCAN+rVV10", "starting_structure": "a calculated one, made by putting other elements into a structure from the Materials Project or the Crystallography Open Database and relaxing it with the learned potential PET-OMat"}, "ground_state": {"method": "r²SCAN+rVV10", "program": "dft", "energy_above_hull_meV_per_atom": 85, "magnetic_order": "none"}, "notes_on_the_results": {"notes": ["Spin–orbit coupling may invert these bands, which would make these masses false."]}, "run_times": {"this_property": ["r²SCAN+rVV10 single point with band energies, 2 runs (9 atoms, 144 k-points): 6 s (bands at 1 k-point) and 8 s (bands at 38 k-points) on 4 vCPUs (AMD EPYC).", "r²SCAN+rVV10 single point with band energies, 5 runs (9 atoms, 144 k-points): from 5 s (bands at 72 k-points) to 15 s (bands at 249 k-points) on 16 vCPUs (AMD EPYC), summing to 50 s.", "BoltzTraP2, band interpolation and Boltzmann transport (9 atoms, 3 bands, 513 irreducible k-points): 47 s on 4 vCPUs (AMD EPYC).", "Together these used 17 vCPU-minutes."]}}